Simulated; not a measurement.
{"formula": "Ca3BiN", "space_group": "Pm-3m", "property": "point defect", "of": {"defect": "N vacancy"}, "method": {"name": "r²SCAN supercell at one k-point, searched from several starting structures in PBEsol, corrected for its size, and set against HSE06's band edges", "program": "VASP 6.6.1, with our DFT code for the band edges and the permittivity, and pydefect 0.10.1 for the correction", "known_error": "Seven anion vacancies' levels were 0.6 eV from measured ones on average; formation energies were 0.5 eV off for Schottky and Frenkel pairs, nearly all in halides, and a like calculation of neutral oxygen vacancies was 0.8 eV off."}, "notes": ["Charges from +3 to +1 were calculated, in a supercell of 50 atoms whose images lie 10.9 Å apart. There, at one mean-value k-point, away from Γ, VASP relaxed five defect structures with PBEsol, and then, with r²SCAN, the best at each charge that the defect held. A relaxation stops, often at its first step in the second functional, once it is predicted to gain under 4 meV more in the first or 8 meV in the second, and that gain is counted. One that runs out of steps may have up to 50 meV left. The size correction (after Kumagai and Oba) uses a static permittivity of 24.", "The remaining notes are on the crystal's structure and ground state.", "The ground state's two gaps alone don't show whether spin–orbit coupling has inverted the bands.", "Without spin–orbit coupling, the gap in r²SCAN of a compound of Pb, Bi or Po can be far wider than the real one, as it is in PbTe and Bi₂Te₃.", "With spin–orbit coupling a gap in r²SCAN is usually too narrow, unless the bands are inverted, so it needn't be nearer the real one than the gap without."], "caution": "Some of these results are doubtful; see the notes after them.", "values": {"host_band_gap_eV": 1.05, "stable_charges": [2, 1, 0], "further_charges_may_be_stable": true, "transition_levels": [{"charges": "+2/+1", "above_valence_band_eV": 0.52, "below_conduction_band_eV": 0.53}, {"charges": "+1/0", "above_valence_band_eV": 1.04, "below_conduction_band_eV": 0.01, "kind": "shallow donor"}], "formation_energy_with_fermi_level_at_valence_band_top_eV": {"+3": -0.82, "+2": -1.43, "+1": -0.91, "0": 0.13}, "formation_energy_with_fermi_level_in_mid_gap_eV": -0.39, "growth_for_these_energies": {"favours_the_defect": "most", "chemical_potentials_from_elements_at_0_K_eV": {"N": -3.29}, "in_equilibrium_with": ["elemental Ca", "solid Ca₂Bi from the Materials Project"]}, "opposite_growth": {"chemical_potentials_from_elements_at_0_K_eV": {"N": -1.03}, "in_equilibrium_with": ["N₂ gas at 1000 K and 1 bar"], "adds_to_formation_energy_eV": 2.26}, "unpaired_electrons": {"+2": 1, "+1": 0}, "capture_of_a_carrier": {"charge_before": 2, "captures": "electron", "zero_phonon_line_eV": 0.53, "relaxation_energy_eV": 0.21, "mean_phonon_energy_meV": null, "huang_rhys_factor": null, "classical_barrier_to_nonradiative_capture_eV": null, "emission_peak_if_radiative_eV": 0.32, "emission_width_at_300_K_eV": 0.24}}, "structure": {"cell": {"a": 4.885}, "sites": [["Ca", "3c", 0, 0.5, 0.5], ["Bi", "1a", 0, 0, 0], ["N", "1b", 0.5, 0.5, 0.5]], "relaxed_in": "r²SCAN", "starting_structure": "a measured one from the Crystallography Open Database"}, "ground_state": {"method": "r²SCAN", "program": "our DFT code", "energy_above_hull_meV_per_atom": 0, "magnetic_order": "none"}, "notes_on_the_results": {"notes": ["Aligned by the mean electrostatic potential, HSE06's valence-band top lies 0.25 eV below r²SCAN's, and its conduction-band bottom 0.10 eV above r²SCAN's, whose gap is 0.70 eV with the supercell's settings. These values leave out spin–orbit coupling, which narrows the ground state's gap by 0.34 eV. Unless it is said below, a deep level stays put while those edges move, so its depth changes by that edge's shift.", "The level (+1/0) is shallow: no supercell had that charge, and a hydrogen-like model with a calculated band mass of 0.32 free-electron masses binds it by under 0.01 eV.", "At a charge of +2, with one unpaired electron and 66% of the atoms' spin on six Ca and two Bi, its 6 nearest Ca (at first 2.44 Å away) move about 0.15 Å outwards. At a charge of +1, its 6 nearest Ca (at first 2.44 Å away) move about 0.1 Å outwards.", "At a charge of +2 the defect can capture an electron from the conduction-band bottom, which frees 0.53 eV. The atoms then move, by 1.5 amu^½ Å in mass-weighted distance, and give 0.21 eV to phonons, so the emission peaks at 0.32 eV. Of that relaxation, 0.13 eV is the correction for the cell's size, mostly for the ions' polarisation beyond it. The motion and its forces are only those within the cell. They relax too little within the cell for the phonons' energy to be told from noise, but by a classical estimate the band is 0.24 eV wide at half its height at 300 K. As it came, that energy is 42 meV, for a Huang–Rhys factor of 5.0, which is only for information. The two states' parabolas cross 0.12 eV up, which is the classical barrier to capture without light. Any error in HSE06's gap passes into these energies. With so little relaxation the barrier can't be told from noise either. In our tests in GaN, this method's emission peaks were 0.15 to 0.9 eV too low.", "No run was made at a charge of 0, so a deeper state there isn't ruled out. No run was made at a negative charge, since the search stops where PBEsol shows no level of the defect's own for more electrons, so such a state isn't ruled out.", "N₂ is taken as no richer than at 1000 K and 1 bar, and all else is at 0 K. With the Fermi level less than 0.91 eV above the valence-band top its energy is below zero, so it would form until it had pushed the Fermi level back."]}, "run_times": {"this_property": ["Our DFT code, HSE06 single point (5 atoms, 128 k-points): 8 s on 16 vCPUs (AMD EPYC).", "Our DFT code, r²SCAN single point with band energies (5 atoms, 256 k-points, bands at 4 k-points): 8 s on 4 vCPUs (Intel Xeon).", "Our DFT code, r²SCAN DFPT Γ-point phonons, permittivity and Born charges with their ground state (5 atoms, 500 k-points, 2,916-point k-mesh for the density and further k-points of its own for the field's response): 59 s on 4 vCPUs (AMD EPYC 9R45).", "pydefect, finite-size charge corrections, 10 runs: 2 to 4 s each on 4 vCPUs, summing to 24 s.", "Its runs, timed or not, include those on the perfect crystal, and any on an element, but not those behind its hull of competing phases."]}}